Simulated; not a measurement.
{"material": "amorphous BeTiO₃ on GaN", "family": "amorphous insulators on GaN and silicon carbide", "design": {"channel": "GaN", "host": "Ti", "guest": "Be", "share": 0.5, "nitrogen": 0}, "what": "one cell of amorphous BeTiO₃", "formula": "Be24Ti24O72", "method": "Quenched from the melt with the learned potential PET-MAD, which also gave the vibrations, and relaxed with its cell in r²SCAN (our DFT code). The gap with vibrations is from one snapshot, so its difference from the gap at rest is noisy. A gap is at Γ. It passes over one filled level for every 20 anions, and up to as many empty ones that are spread over fewer than ten atoms. The optical permittivity is from r²SCAN in VASP.", "check_against_measurements": {"summary": "Barriers for holes were compared with 18 photoemission values from three groups, mostly of simple oxides on GaN. A change of insulator within one group's values was 0.63 eV off, against 1.03 eV for predicting no change, but among the metal oxides alone it was hardly better than predicting no change. Barriers for electrons failed the same check (1.6 eV off, no better than no change), and oxynitrides, the interface's own dipole and the other properties are unchecked.", "properties": {"barrier for holes": {"bar": "missed, with an error in a change of 0.63 eV, where 0.5 was allowed and predicting no change gives 1.03", "least_change_taken_as_resolved": "0.65 eV"}}, "failed": {"barrier for electrons": "an error in a change of 1.63 eV, against a bar of 0.50 and 1.60 for predicting no change"}}, "known_limit": "Against 12 measured cases on GaN and SiC, ten of this method's conduction edges were within about 0.8 eV, as often high as low. MgO's was about 3 eV too low, and that of an oxide of Al and Ti 1.5 eV too high. So a change in the barrier for electrons between insulators was no better than predicting none.", "caveats": ["By our own rule, a cell is partly crystallised if its cations' strongest Bragg peak is over half a perfect crystal's. Glassy ones have 0.15 to 0.4 of it, and some lie between.", "The hybrid's gaps of these glasses can miss those of real films by about 2 eV either way. Silica's is 9.9 eV against a measured 8.9 (Afanas'ev and Stesmans, 2000), and MgO's barriers on GaN are 2.3 eV for holes and 0.1 for electrons, against a measured 1.2 and 2.8 (Supardan and colleagues, 2019)."], "quench_ps": 15.0, "partly_crystallised": false, "density_g_cm3": 2.923, "optical_permittivity_zz": 3.596, "gap_ev": {"r2scan": 3.412, "hse06": 4.66, "dielectric_dependent_pbe0": 5.714, "dielectric_dependent_pbe0_with_vibrations": 5.354}, "cations": {"Be": {"anions_around": 3.458, "median_bond_angstrom": 1.577}, "Ti": {"anions_around": 5.375, "median_bond_angstrom": 1.921}}, "largest_force_left_ev_angstrom": 0.04, "structure_from_learned_potential": {"lattice_angstrom": [[11.224, 0.0, 0.0], [0.0, 11.224, 0.0], [0.0, 0.0, 11.224]], "sites_fractional": [["O", 0.6583, 0.7853, 0.6613], ["Be", 0.0759, 0.7093, 0.0232], ["Ti", 0.1562, 0.2453, 0.0437], ["Be", 0.3898, 0.1981, 0.4357], ["Ti", 0.6011, 0.1267, 0.506], ["O", 0.1216, 0.2418, 0.8582], ["O", 0.7136, 0.1527, 0.8473], ["O", 0.5208, 0.2268, 0.0125], ["O", 0.7219, 0.1641, 0.6156], ["Ti", 0.2951, 0.7232, 0.459], ["O", 0.9148, 0.6966, 0.3316], ["Ti", 0.7809, 0.9775, 0.1119], ["O", 0.0819, 0.2398, 0.6024], ["O", 0.3981, 0.4463, 0.1547], ["Ti", 0.9021, 0.2425, 0.1513], ["Be", 0.8302, 0.0906, 0.3669], ["O", 0.3593, 0.739, 0.9484], ["Be", 0.9516, 0.9961, 0.4861], ["O", 0.8409, 0.0909, 0.2197], ["Ti", 0.2378, 0.87, 0.2392], ["O", 0.5873, 0.6108, 0.8784], ["O", 0.3024, 0.8966, 0.3885], ["O", 0.8815, 0.3202, 0.5113], ["O", 0.3895, 0.332, 0.345], ["O", 0.3269, 0.5694, 0.4607], ["O", 0.1085, 0.7078, 0.4454], ["Ti", 0.065, 0.7711, 0.5859], ["O", 0.2019, 0.0545, 0.9802], ["Ti", 0.5912, 0.5953, 0.439], ["O", 0.7675, 0.8325, 0.1816], ["O", 0.144, 0.8292, 0.0152], ["O", 0.8964, 0.2667, 0.7421], ["Ti", 0.6572, 0.5553, 0.7407], ["O", 0.6915, 0.4042, 0.7658], ["O", 0.6824, 0.8245, 0.8989], ["O", 0.2497, 0.2173, 0.1958], ["O", 0.8206, 0.6271, 0.0149], ["O", 0.6556, 0.4185, 0.0161], ["Be", 0.9566, 0.9481, 0.7155], ["Ti", 0.7424, 0.8603, 0.5269], ["O", 0.3113, 0.2965, 0.003], ["O", 0.8974, 0.4282, 0.9144], ["Ti", 0.8455, 0.6941, 0.1826], ["Be", 0.637, 0.2909, 0.0751], ["Be", 0.0752, 0.391, 0.269], ["Ti", 0.5759, 0.0939, 0.9059], ["Be", 0.0358, 0.2532, 0.7349], ["Be", 0.6852, 0.2673, 0.2915], ["Ti", 0.0747, 0.6238, 0.2967], ["O", 0.8058, 0.6294, 0.7487], ["O", 0.9765, 0.4857, 0.3177], ["O", 0.4701, 0.0884, 0.3799], ["O", 0.8814, 0.7591, 0.5619], ["Be", 0.4152, 0.2561, 0.927], ["O", 0.7012, 0.1678, 0.3857], ["O", 0.2721, 0.1308, 0.6766], ["Ti", 0.3485, 0.485, 0.3108], ["Be", 0.3099, 0.8291, 0.7165], ["O", 0.7248, 0.5876, 0.2082], ["O", 0.2566, 0.9209, 0.8036], ["O", 0.0481, 0.3468, 0.1254], ["O", 0.03, 0.6375, 0.6793], ["Be", 0.0096, 0.6962, 0.8031], ["Be", 0.4028, 0.1753, 0.6864], ["O", 0.4427, 0.1864, 0.8169], ["Be", 0.5241, 0.717, 0.2232], ["Be", 0.8942, 0.6226, 0.6339], ["O", 0.0237, 0.6715, 0.1464], ["O", 0.5835, 0.2837, 0.2056], ["O", 0.5803, 0.0194, 0.7428], ["O", 0.6492, 0.0282, 0.0427], ["Ti", 0.5206, 0.7568, 0.9396], ["O", 0.3375, 0.9192, 0.1281], ["Ti", 0.4114, 0.2906, 0.1626], ["O", 0.8129, 0.3255, 0.2666], ["Be", 0.8437, 0.6774, 0.449], ["Be", 0.1997, 0.1801, 0.5689], ["O", 0.4719, 0.9313, 0.9165], ["Ti", 0.1777, 0.0854, 0.8115], ["Ti", 0.0612, 0.9777, 0.0624], ["O", 0.0934, 0.9428, 0.2185], ["O", 0.491, 0.6066, 0.3065], ["Be", 0.5222, 0.7428, 0.6256], ["O", 0.8581, 0.5542, 0.5175], ["Be", 0.1938, 0.2161, 0.3292], ["Be", 0.0086, 0.2411, 0.4741], ["O", 0.8069, 0.9584, 0.6926], ["Be", 0.7129, 0.0721, 0.7243], ["O", 0.7016, 0.719, 0.4338], ["Be", 0.9226, 0.556, 0.9491], ["O", 0.0746, 0.2796, 0.3503], ["O", 0.2544, 0.1718, 0.4441], ["O", 0.6701, 0.4602, 0.418], ["O", 0.9108, 0.9407, 0.0193], ["Ti", 0.4719, 0.9223, 0.3949], ["O", 0.1852, 0.4871, 0.2769], ["O", 0.953, 0.8208, 0.7866], ["Ti", 0.6705, 0.5675, 0.0518], ["O", 0.0243, 0.1396, 0.0806], ["O", 0.0332, 0.0444, 0.7795], ["O", 0.5588, 0.5916, 0.6091], ["O", 0.9461, 0.1205, 0.4428], ["Ti", 0.8413, 0.4312, 0.4081], ["O", 0.5524, 0.6968, 0.0877], ["O", 0.7901, 0.2493, 0.0392], ["Be", 0.5007, 0.9193, 0.7775], ["O", 0.2359, 0.7751, 0.6138], ["O", 0.4667, 0.2084, 0.5646], ["Be", 0.8298, 0.2496, 0.6201], ["O", 0.4462, 0.8027, 0.7284], ["O", 0.0322, 0.6342, 0.92], ["O", 0.6034, 0.9589, 0.5051], ["Ti", 0.3, 0.8892, 0.966], ["O", 0.524, 0.8444, 0.2726], ["Ti", 0.798, 0.3195, 0.8671], ["Ti", 0.7779, 0.8074, 0.777], ["O", 0.8293, 0.9508, 0.4268], ["O", 0.0257, 0.9315, 0.5823], ["O", 0.4575, 0.7694, 0.4979], ["O", 0.2397, 0.7085, 0.273]]}, "structure_after_r2scan": {"lattice_angstrom": [[10.865, 0.111, -0.225], [0.111, 11.792, 0.008], [-0.225, 0.008, 11.166]], "sites_fractional": [["O", 0.6709, 0.8012, 0.6403], ["Be", 0.0755, 0.7149, 0.0335], ["Ti", 0.1513, 0.2595, 0.0452], ["Be", 0.3765, 0.1433, 0.4557], ["Ti", 0.6046, 0.1062, 0.5023], ["O", 0.1279, 0.2372, 0.8591], ["O", 0.738, 0.1592, 0.8412], ["O", 0.5559, 0.2648, 0.9597], ["O", 0.7285, 0.147, 0.613], ["Ti", 0.2969, 0.7219, 0.4634], ["O", 0.9054, 0.6924, 0.3387], ["Ti", 0.7871, 0.9918, 0.1059], ["O", 0.0761, 0.246, 0.5984], ["O", 0.3711, 0.4712, 0.1389], ["Ti", 0.9036, 0.2515, 0.1625], ["Be", 0.8286, 0.0842, 0.3628], ["O", 0.3291, 0.734, 0.9241], ["Be", 0.9508, 0.9944, 0.4887], ["O", 0.8448, 0.0977, 0.2167], ["Ti", 0.224, 0.8422, 0.2207], ["O", 0.5902, 0.6013, 0.8809], ["O", 0.2976, 0.869, 0.3774], ["O", 0.8617, 0.3134, 0.5067], ["O", 0.3857, 0.3779, 0.3333], ["O", 0.3662, 0.5791, 0.4654], ["O", 0.1115, 0.6969, 0.4573], ["Ti", 0.0657, 0.7709, 0.5986], ["O", 0.2132, 0.0394, 0.9852], ["Ti", 0.5573, 0.5946, 0.4453], ["O", 0.7872, 0.8513, 0.1704], ["O", 0.1426, 0.8306, 0.0361], ["O", 0.9001, 0.2736, 0.7382], ["Ti", 0.666, 0.5518, 0.7472], ["O", 0.6878, 0.4013, 0.7634], ["O", 0.6736, 0.8192, 0.8677], ["O", 0.2418, 0.2385, 0.2026], ["O", 0.8247, 0.6257, 0.0286], ["O", 0.6487, 0.4408, 0.0642], ["Be", 0.9728, 0.9447, 0.7206], ["Ti", 0.7374, 0.8403, 0.4913], ["O", 0.3202, 0.2898, 0.0124], ["O", 0.8918, 0.4412, 0.9087], ["Ti", 0.8437, 0.7093, 0.1829], ["Be", 0.6359, 0.3101, 0.0689], ["Be", 0.0561, 0.3995, 0.2725], ["Ti", 0.5938, 0.118, 0.8983], ["Be", 0.0421, 0.2562, 0.7332], ["Be", 0.6728, 0.2493, 0.2816], ["Ti", 0.065, 0.6193, 0.3102], ["O", 0.8113, 0.6334, 0.7488], ["O", 0.9494, 0.4867, 0.3116], ["O", 0.4544, 0.0663, 0.3774], ["O", 0.8819, 0.7519, 0.5576], ["Be", 0.4176, 0.2554, 0.9251], ["O", 0.6903, 0.1525, 0.3751], ["O", 0.2628, 0.117, 0.6662], ["Ti", 0.3383, 0.5231, 0.2872], ["Be", 0.3244, 0.8343, 0.7213], ["O", 0.6982, 0.6405, 0.2083], ["O", 0.267, 0.9259, 0.8029], ["O", 0.0383, 0.3561, 0.1216], ["O", 0.0415, 0.6318, 0.6831], ["Be", 0.0278, 0.6896, 0.806], ["Be", 0.3982, 0.1481, 0.6923], ["O", 0.418, 0.1619, 0.8292], ["Be", 0.5624, 0.713, 0.218], ["Be", 0.9032, 0.613, 0.6389], ["O", 0.026, 0.6845, 0.1589], ["O", 0.5656, 0.272, 0.1899], ["O", 0.5918, 0.0173, 0.7622], ["O", 0.6452, 0.0415, 0.0345], ["Ti", 0.4929, 0.7391, 0.9215], ["O", 0.3435, 0.8924, 0.1402], ["Ti", 0.3962, 0.3213, 0.1806], ["O", 0.7946, 0.3185, 0.2704], ["Be", 0.8379, 0.6598, 0.4547], ["Be", 0.1894, 0.1801, 0.5655], ["O", 0.473, 0.8988, 0.9376], ["Ti", 0.1907, 0.084, 0.8148], ["Ti", 0.0692, 0.9924, 0.0653], ["O", 0.1003, 0.9536, 0.22], ["O", 0.4872, 0.6221, 0.2932], ["Be", 0.5342, 0.7498, 0.6292], ["O", 0.8614, 0.5449, 0.5242], ["Be", 0.179, 0.2267, 0.3268], ["Be", 0.9916, 0.2393, 0.4707], ["O", 0.8248, 0.9597, 0.7186], ["Be", 0.73, 0.0653, 0.7316], ["O", 0.6932, 0.6985, 0.4329], ["Be", 0.923, 0.5604, 0.9531], ["O", 0.0483, 0.2805, 0.3393], ["O", 0.2431, 0.1773, 0.4402], ["O", 0.6527, 0.4699, 0.4211], ["O", 0.9131, 0.9668, 0.0079], ["Ti", 0.4698, 0.9071, 0.3832], ["O", 0.1657, 0.4873, 0.2917], ["O", 0.9852, 0.8135, 0.7736], ["Ti", 0.6618, 0.5822, 0.0502], ["O", 0.035, 0.1516, 0.0845], ["O", 0.0432, 0.0431, 0.783], ["O", 0.5652, 0.6074, 0.6249], ["O", 0.9435, 0.1159, 0.4477], ["Ti", 0.8219, 0.4305, 0.4101], ["O", 0.532, 0.6992, 0.0752], ["O", 0.7933, 0.2691, 0.0398], ["Be", 0.5544, 0.9003, 0.8094], ["O", 0.245, 0.7769, 0.6199], ["O", 0.4635, 0.1709, 0.5712], ["Be", 0.8262, 0.2428, 0.6184], ["O", 0.4657, 0.8045, 0.7378], ["O", 0.0341, 0.6386, 0.9303], ["O", 0.6058, 0.9506, 0.4981], ["Ti", 0.3029, 0.8884, 0.9659], ["O", 0.5555, 0.8382, 0.278], ["Ti", 0.8044, 0.3237, 0.8621], ["Ti", 0.7898, 0.8102, 0.7612], ["O", 0.8316, 0.9469, 0.4192], ["O", 0.0277, 0.9258, 0.5834], ["O", 0.4648, 0.7726, 0.5], ["O", 0.239, 0.685, 0.2808]]}, "run_times": ["r²SCAN and HSE06 on the channel's crystal in our DFT code (4 atoms): 11 s on 16 vCPUs (Intel Xeon).", "melt, quench and vibrations of the glass with PET-MAD, 6 runs (120 atoms): 2,001 to 2,997 s each on 4 vCPUs (AMD EPYC, Intel Xeon).", "r²SCAN relaxation of the glass in our DFT code, 6 runs (120 atoms): 255 to 1,014 s each on 16 vCPUs (AMD EPYC, Intel Xeon).", "levels of the glass in our DFT code, once with HSE06 and twice with dielectric-dependent PBE0, 6 runs (120 atoms): 254 to 688 s each on 16 vCPUs (AMD EPYC, Intel Xeon).", "melt and quench of the insulator on the channel with PET-MAD, 10 runs (302 atoms): 736 to 1,907 s each on 16 vCPUs (AMD EPYC, Intel Xeon).", "r²SCAN relaxation of the stack in our DFT code, 10 runs (392 atoms): 367 to 690 s each on 16 vCPUs (AMD EPYC, Intel Xeon)."]}